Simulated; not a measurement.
{"formula": "C8H6O6Pb", "space_group": "P-1", "property": "band gap", "method": {"name": "HSE06, without phonons or spin–orbit coupling, but for the values that name the coupling", "program": "dft", "known_error": "In our tests on 150 semiconductors to which it gave 1 to 4 eV, HSE06 missed the measured gap by 0.3 eV on average, and was up to about 1 eV too narrow in ionic ones."}, "notes": ["HSE06's band edges were sought on its k-mesh, at points where the ground state's bands lie at or near their edges, and where its own levels pointed to a narrower gap. So a place that symmetry doesn't fix is usually taken from those bands, and is only rough.", "The change that spin–orbit coupling makes to the gap is from HSE06 made self-consistent with it.", "Coordinates of k are in the reciprocal axes of the conventional cell."], "structure": {"cell": {"a": 6.567, "b": 7.854, "c": 8.141, "alpha": 79.14, "beta": 82.37, "gamma": 85.77}, "sites": [["Pb", "2i", 0.0583, 0.0881, 0.2128], ["H", "2i", 0.1621, 0.5801, 0.6995], ["H", "2i", 0.2514, 0.5712, 0.9398], ["H", "2i", 0.2617, 0.7234, 0.0425], ["H", "2i", 0.3545, 0.0674, 0.608], ["H", "2i", 0.3665, 0.4967, 0.1978], ["H", "2i", 0.4684, 0.7807, 0.8095], ["C", "2i", 0.2161, 0.7471, 0.3795], ["C", "2i", 0.2133, 0.2486, 0.8586], ["C", "2i", 0.219, 0.493, 0.6139], ["C", "2i", 0.2505, 0.3164, 0.6742], ["C", "2i", 0.2575, 0.5585, 0.4426], ["C", "2i", 0.3212, 0.2041, 0.563], ["C", "2i", 0.331, 0.4472, 0.3312], ["C", "2i", 0.3637, 0.2707, 0.3918], ["O", "2i", 0.1579, 0.8471, 0.4814], ["O", "2i", 0.1779, 0.0874, 0.9077], ["O", "2i", 0.2162, 0.348, 0.9622], ["O", "2i", 0.2365, 0.802, 0.2202], ["O", "2i", 0.2701, 0.6963, 0.928], ["O", "2i", 0.4337, 0.1587, 0.2851]], "relaxed_in": "r²SCAN+rVV10", "starting_structure": "a measured one from the Crystallography Open Database"}, "values": {"band_gap_eV": 3.77, "gap_type": "indirect, but nearly direct", "valence_top_at": "zone-boundary point k = (0, 0.5, 0.5)", "conduction_bottom_at": "near k = (0.51, 0.16, 0.34)", "least_direct_gap_eV": 3.79, "least_direct_gap_at": "zone-boundary point k = (0.5, 0, 0.5)", "band_gap_with_spin_orbit_eV": 3.73, "gap_type_with_spin_orbit": "indirect", "least_direct_gap_with_spin_orbit_eV": 3.77}, "ground_state": {"method": "r²SCAN+rVV10", "program": "dft", "energy_above_hull_meV_per_atom": 140, "band_gap_eV": 2.97, "band_gap_with_spin_orbit_eV": 2.93, "magnetic_order": "none"}, "notes_on_the_results": {"notes": ["The remaining notes are on the crystal's structure and ground state.", "Its volume ends 6% smaller than in the measured structure from which it began. The calculation leaves out thermal and zero-point expansion."]}, "run_times": {"this_property": ["HSE06 single point with band energies (42 atoms, 30 k-points, bands at 7 k-points): 31 s on 32 vCPUs (AMD EPYC).", "HSE06 single point with band energies (42 atoms, 12 k-points, bands at 3 k-points): 53 s on 16 vCPUs (AMD EPYC).", "HSE06+SOC single point with band energies (42 atoms, 12 k-points, bands at 3 k-points): 2.4 min on 32 vCPUs (AMD EPYC).", "Together these used 1.8 vCPU-hours."]}}